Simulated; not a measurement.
{"formula": "KLaPuCl6", "space_group": "P-31c", "property": "magnetic ground state among collinear orders", "method": {"name": "r²SCAN+U (U = 1 eV on Pu)", "program": "dft", "known_error": "Our tests don't give its error for the magnetic order of a compound of Np or Pu, and it can choose the wrong order, or give one to a crystal that really has none."}, "notes": ["The moments are spins alone, and a site's is that within a sphere whose radius is about 0.4 of its atom's shortest bond.", "The values with spin–orbit coupling rest on a further run, with no atom moved and the spins started along c. All the others leave it out. A small change in an actinide's spin doesn't show that the coupling matters little.", "The moments on plutonium are the spins alone, without the orbital moment, which opposes the spin and is usually as large or larger. The real moments on plutonium, and their order, may be quite different, or they may vanish. With five 5f electrons plutonium's real moment is about 1 μB at most, and with six it is zero, so a larger spin here doesn't mean a larger real moment.", "The ground state's two gaps alone don't show whether spin–orbit coupling has inverted the bands.", "With spin–orbit coupling a gap in r²SCAN+U is usually too narrow, unless the bands are inverted, so it needn't be nearer the real one than the gap without."], "caution": "Some of these results are doubtful; see the notes after them.", "structure": {"cell": {"a": 7.444, "c": 12.929}, "sites": [["K", "2b", 0, 0, 0], ["La", "2c", "1/3", "2/3", 0.25], ["Pu", "2d", "2/3", "1/3", 0.25], ["Cl", "12i", 0.0054, 0.3618, 0.1318]], "relaxed_in": "r²SCAN+U (U = 1 eV on Pu)", "starting_structure": "a calculated one from the Alexandria database"}, "values": {"magnetic_order": "ferromagnetic", "kind_of_order_is_decided_in_this_method": false, "net_moment_μB_per_formula_unit": 6.0, "magnetisation_T": 0.23, "site_moments_μB": {"La": 0.06, "Pu": 5.43}, "with_spin_orbit": {"sizes_of_spin_moments_μB": {"Pu": 5.25}, "net_spin_moment_μB_per_formula_unit": 5.86}, "without_it_on_the_same_k_points": {"sizes_of_spin_moments_μB": {"Pu": 5.43}, "net_spin_moment_μB_per_formula_unit": 6.0}, "list_of_orders": [{"order": "parallel spins", "energy_meV_per_magnetic_atom": 0}, {"order": "spins opposed in none of the Pu–Pu pairs at 7.44 Å and half at 7.76 Å", "energy_meV_per_magnetic_atom": 0.1}, {"order": "spins opposed in none of the Pu–Pu pairs at 7.44 Å and all at 7.76 Å", "energy_meV_per_magnetic_atom": 0.1}, {"order": "spins opposed in 2/3 of the Pu–Pu pairs at 7.44 Å and 1/3 at 7.76 Å", "energy_meV_per_magnetic_atom": 0.9}]}, "ground_state": {"method": "r²SCAN+U", "program": "dft", "energy_above_hull_meV_per_atom": 51}, "notes_on_the_results": {"notes": ["By their coarse meshes of k-points, the list's energies can be several meV off.", "The lowest calculated mixture of competing phases rests on the fitted energy of Pu, with which that metal's compounds can be off by 1 eV for each of its atoms. Alloys and other metal-rich compounds of Pu are left out in r²SCAN+U, and one of them might lower the mixture.", "The magnetic order is undecided, since the lowest states are too close to rank with confidence. One of them has opposed spins and no net moment, and the values are for another. The spins lie 7.4 Å or more apart and hardly couple, so they would be paramagnetic at all but the lowest temperatures.", "This is the lowest state found from six collinear starts. The list's distances and energies, per Pu, are from rougher runs with fewer k-points, on the structure relaxed from parallel spins. The list leaves out further states, from +0.9 up.", "The electrons with a U may settle in several states, and this is the lowest that a search found in this cell."]}}